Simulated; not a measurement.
{"formula": "Mn3Ge", "space_group": "Pmmn", "property": "electric field gradients and quadrupole couplings", "method": {"name": "r²SCAN", "program": "dft", "known_error": "In our tests on 74 crystals, none a known magnet or with a U, 83 quadrupole couplings lay typically 10% from the measured ones, but small ones can be far off, and in four salts with nearly degenerate d orbitals Fe's Mössbauer splittings were mostly 1.6 to 3 times too large."}, "notes": ["The gradients are for atoms at rest. Vzz is the tensor's principal value of largest size. A coupling is the size of eQVzz/h, for the isotope's tabulated quadrupole moment Q (Stone, IAEA, INDC(NDS)-0833, 2021). A site's number counts its element's sites in the structure's order.", "The gradients are those of the magnetic state, whose order, uneven filling of the orbitals or slight distortion can give a site a gradient or an asymmetry that the structure's symmetry forbids. Where it makes a site's atoms differ, the largest is given. An NQR line leaves out the hyperfine field of that order, which would split it.", "The remaining notes are on the crystal's structure and ground state.", "r²SCAN can give a metal moments that are too large, or that the real one lacks, and can choose the wrong order.", "r²SCAN's large moments on Mn made several metals' volumes over 5% too large in our tests."], "caution": "Some of these results are doubtful; see the notes after them.", "values": {"sites": {"Mn1": {"Vzz_1e21_V_per_m2": 1.8, "asymmetry": 0.76, "Vzz_axis": "along a", "isotope": "55Mn", "quadrupole_coupling_size_MHz": 14.4, "highest_NQR_line_MHz": 3.96}, "Mn2": {"Vzz_1e21_V_per_m2": -3.54, "asymmetry": 0.46, "Vzz_axis": "along b (towards a neighbouring Mn)", "isotope": "55Mn", "quadrupole_coupling_size_MHz": 28.3, "highest_NQR_line_MHz": 8.17}, "Ge": {"Vzz_1e21_V_per_m2": -2.19, "asymmetry": 0.0, "isotope": "73Ge", "quadrupole_coupling_size_MHz": 10.4, "highest_NQR_line_MHz": 1.73}}}, "structure": {"origin_choice": 2, "cell": {"a": 4.453, "b": 5.31, "c": 4.614}, "sites": [["Mn", "2a", 0.25, 0.25, 0.174], ["Mn", "4e", 0.25, 0.5011, 0.6777], ["Ge", "2b", 0.25, 0.75, 0.186]], "relaxed_in": "r²SCAN", "starting_structure": "a guess, made by putting other elements into a known structure and scaling its cell"}, "ground_state": {"method": "r²SCAN", "program": "dft", "energy_above_hull_meV_per_atom": 24, "magnetic_order": "ferrimagnetic"}, "notes_on_the_results": {"notes": ["By Löwdin's projections, Mn1's d orbitals hold 5.60 electrons, and dxy + dx²−y² − (dxz + dyz)/2 − dz² is +0.04, with z along the axis of Vzz; Mn2's d orbitals hold 5.81 electrons, and dxy + dx²−y² − (dxz + dyz)/2 − dz² is −0.18, with z along the axis of Vzz. These counts move charge from anions to cations, so they compare only between sites with like neighbours, and to about 0.03 electron. A positive imbalance makes Vzz more positive, but uneven p orbitals, which aren't counted, often outweigh it.", "At Ge, a coarser mesh of k-points may change the gradient by up to a quarter, or by 0.04 × 10²¹ V/m² where it is small.", "The remaining notes are on the crystal's structure and ground state.", "Another structure of this formula, one from our own calculations in space group I4/mmm, lies 17 meV per atom below the crystal."]}, "run_times": {"this_property": ["r²SCAN single point with electric field gradients, 2 runs (8 atoms, spin-polarised): 54 s (1,680 k-points) and 99 s (3,432 k-points) on 16 vCPUs (AMD EPYC).", "r²SCAN single point (8 atoms, 784 k-points, spin-polarised): 43 s on 16 vCPUs (AMD EPYC).", "Together these used 52 vCPU-minutes."]}}